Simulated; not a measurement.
{"formula": "SrPt2Be2", "space_group": "Fddd", "property": "relaxed structure and formation energy", "method": {"name": "r²SCAN", "program": "our DFT code", "known_error": "On alloys and other crystals with few anions or none in our tests, it missed measured formation enthalpies by 0.05 eV per atom and volumes by 1.5% on average. Its competing phases and elements may have used any of our builds. Put on one zero, their energies agreed within 0.13 meV per atom in nine of ten, but about one magnetic run in fifty ended in another state."}, "notes": ["A learned potential took the relaxation's first steps, and DFT finished it. No distortion of lower symmetry was looked for, except any that an order of spins or orbitals brings, so the crystal may be unstable against one.", "The values with spin–orbit coupling rest on a further run, with no atom moved. All the others leave it out. In our tests on six compounds, our DFT code and VASP differed by 0.01 eV per atom on average in the coupling's effect on the formation energy.", "The hull is built from a list of measured and predicted phases of these elements, in the same method. Most of those were relaxed by a learned potential and then loosely by DFT, which in a few left the potential's cell as it was.", "In our tests the cohesive energies of 22 transition metals missed by 0.4 eV per atom on average, and a compound carries its elements' errors in proportion.", "The formation energy is relative to fcc Sr (ferromagnetic in r²SCAN, unlike the real metal; the moments lower that metal by about 8 meV per Sr atom), fcc Pt and hcp Be.", "Our list of phases has no other structure of this formula, so none was compared."], "caution": "Some of these results are doubtful; see the notes after them.", "values": {"formation_energy_eV_per_atom": -0.816, "energy_above_hull_meV_per_atom": 0, "cohesive_energy_eV_per_atom": 4.97, "band_gap_eV": 0.0, "states_at_fermi_level_per_eV_per_atom": 0.09, "unenhanced_sommerfeld_coefficient_mJ_per_K2_per_mol_of_atoms": 0.22, "density_g_per_cm3": 9.45, "volume_Å3_per_atom": 17.43, "magnetic_order": "none", "formation_energy_with_spin_orbit_eV_per_atom": -0.798, "band_gap_with_spin_orbit_eV": 0.0, "states_at_fermi_level_with_spin_orbit_per_eV_per_atom": 0.08, "dimensions_of_bonding": 3, "is_polar": false, "nearest_neighbours_Å": {"Pt–Be": 2.26, "Sr–Be": 3.18}, "neighbours": {"Sr": "10 Be (2 at 3.18, 4 at 3.34 and 4 at 3.50 Å) and 8 Pt at 3.25 Å", "Pt": "4 Be (2 at 2.26 and 2 at 2.29 Å), 3 Pt (2 at 2.84 and 1 at 3.05 Å) and 4 Sr at 3.25 Å", "Be": "4 Pt (2 at 2.26 and 2 at 2.29 Å), 5 Sr (1 at 3.18, 2 at 3.34 and 2 at 3.50 Å) and 3 Be (2 at 3.23 and 1 at 3.42 Å)"}, "lowest_mixture_of_other_formulas": [{"formula": "SrPt3Be2", "space_group": "P6/mmm", "share_of_atoms": 0.579, "formation_energy_eV_per_atom": -0.893, "structure_is_from": "our own calculations"}, {"formula": "PtBe5", "space_group": "F-43m", "share_of_atoms": 0.248, "formation_energy_eV_per_atom": -0.484, "structure_is_from": "the Materials Project"}, {"formula": "Sr3Pt2", "space_group": "R-3", "share_of_atoms": 0.172, "formation_energy_eV_per_atom": -0.808, "structure_is_from": "the Materials Project"}], "energy_above_that_mixture_meV_per_atom": -39}, "structure": {"origin_choice": 2, "cell": {"a": 5.743, "b": 9.786, "c": 12.406}, "sites": [["Sr", "8a", 0.125, 0.125, 0.125], ["Pt", "16g", 0.125, 0.125, 0.5021], ["Be", "16f", 0.125, 0.4504, 0.125]], "relaxed_in": "r²SCAN", "before_relaxation": {"source": "a calculated one from the Alexandria database", "space_group": "Fddd", "origin_choice": 2, "cell": {"a": 5.777, "b": 9.821, "c": 12.514}, "sites": [["Sr", "8a", 0.125, 0.125, 0.125], ["Pt", "16g", 0.125, 0.125, 0.502], ["Be", "16f", 0.125, 0.4503, 0.125]]}}, "notes_on_the_results": {"notes": ["The states at the Fermi level are averaged over about 0.1 eV. Its bands overlap so little that this average may be what gives it most of them, so they and the Sommerfeld coefficient are only rough.", "The relaxed crystal is itself among the listed phases, one from Alexandria.", "No lower state came from starting with parallel spins.", "It has no gap, as the valence and conduction bands overlap, by at least 0.04 eV.", "With spin–orbit coupling it has no gap, as the valence and conduction bands overlap by at least 0.12 eV. Without it there is none, as they overlap by at least 0.04 eV. The two overlaps come from different k-points, so a change in them needn't all be the coupling's.", "Its bands, in r²SCAN, touch or overlap only slightly, and that functional can close a real gap."]}, "run_times": {"relaxation_and_ground_state": ["The learned potential PET-MAD, first guess at the structure, which DFT may not use (10 atoms): 16 s on 4 vCPUs (AMD EPYC).", "Our DFT code, r²SCAN single point, 5 runs (10 atoms): from 10 s (180 k-points, light settings) to 41 s (525 k-points) on 4 vCPUs (Intel Xeon), summing to 1.9 min.", "Our DFT code, r²SCAN relaxation (10 atoms, 245 k-points, 6 steps): 13 s on 16 vCPUs (Intel Xeon).", "Our DFT code, r²SCAN single point with band energies, 2 runs (10 atoms, 256 k-points): 12 s (bands at 214 k-points) and 36 s (bands at 699 k-points) on 16 vCPUs (Intel Xeon).", "Our DFT code, r²SCAN single point with band energies, 2 runs (10 atoms, 256 k-points): 17 s (bands at 40 k-points) and 24 s (bands at 51 k-points) on 4 vCPUs (Intel Xeon).", "Our DFT code, r²SCAN single point with density of states (10 atoms, 5×5×5 k-mesh, 10×10×10 k-mesh for the density of states): 9 s on 16 vCPUs (Intel Xeon).", "Our DFT code, r²SCAN+SOC single point with density of states (10 atoms, 5×5×5 k-mesh, 10×10×10 k-mesh for the density of states): 22 s on 16 vCPUs (Intel Xeon).", "Our DFT code, r²SCAN+SOC single point with band energies (10 atoms, 5×5×5 k-mesh, bands at 10 k-points): 8 s on 16 vCPUs (Intel Xeon).", "Together these used 38 vCPU-minutes."]}}